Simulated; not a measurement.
{"formula": "Ba2AuZn4Ge3", "space_group": "P-4m2", "property": "Mössbauer parameters", "of": {"nucleus": "197Au"}, "method": {"name": "r²SCAN", "program": "dft", "known_error": "Those of linear gold(I) were 11 to 38% too small, and those of square-planar gold(III) up to 1.9 mm/s off, most of all where the measured one is near zero."}, "notes": ["Spin–orbit coupling is left out, which can move the gradients at and beside Au. In our tests it moved some heavy elements' by next to nothing, and Bi's in Bi₂Se₃ by over half.", "The line was fitted to shifts from −1.47 to +2.45 mm/s, so one outside that range may be further off."], "structure": {"cell": {"a": 4.58, "c": 10.398}, "sites": [["Ba", "2g", 0, 0.5, 0.2519], ["Au", "1a", 0, 0, 0], ["Zn", "1c", 0.5, 0.5, 0.5], ["Zn", "1d", 0, 0, 0.5], ["Zn", "2g", 0, 0.5, 0.8761], ["Ge", "1b", 0.5, 0.5, 0], ["Ge", "2g", 0, 0.5, 0.6293]], "relaxed_in": "r²SCAN", "starting_structure": "a calculated one from the Alexandria database"}, "values": {"sites": {"Au": {"isomer_shift_mm_per_s": null, "quadrupole_splitting_mm_per_s": 2.98, "Vzz_1e21_V_per_m2": 28.1, "asymmetry": 0, "Vzz_axis": "along c"}}}, "ground_state": {"method": "r²SCAN", "program": "dft", "energy_above_hull_meV_per_atom": 29, "magnetic_order": "none"}, "notes_on_the_results": {"notes": ["The parameters are for atoms at rest. Velocities are for the γ ray of 77.3 keV. The splitting has the sign of eQVzz, for the ground level's tabulated quadrupole moment Q of +547 mb (Stone, IAEA, INDC(NDS)-0833, 2021).", "At Au the isomer shift comes out as +4.63 mm/s.", "By Löwdin's projections in the DFT code, Au's d orbitals hold 9.74 electrons, and dxy + dx²−y² − (dxz + dyz)/2 − dz² is 0.00, with z along the axis of Vzz. These counts move charge from anions to cations, so they compare only between sites with like neighbours, and to about 0.03 electron. A positive imbalance makes Vzz more positive, but uneven p orbitals, which aren't counted, often outweigh it.", "The isomer shift is against a source in Pt, from the density at the nucleus by a straight line that is fitted to the measured shifts of 12 sites. It misses those by nearly a fifth of their range, so the shift isn't given as a value."]}, "run_times": {"this_property": ["r²SCAN single point with electric field gradients (10 atoms, 1,800 k-points): 2.3 min on 4 vCPUs (Intel Xeon).", "r²SCAN single point with electric field gradients on a coarser k-mesh as a check (10 atoms, 864 k-points): 51 s on 4 vCPUs (Intel Xeon).", "r²SCAN single point (10 atoms, 384 k-points): 37 s on 4 vCPUs (AMD EPYC).", "Together these used 15 vCPU-minutes."]}}